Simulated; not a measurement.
{"formula": "CuBe2GaS4", "space_group": "I-42m", "property": "infrared spectrum", "method": {"name": "r²SCAN, from the harmonic vibrations at Γ and the Born charges", "program": "dft", "known_error": "In our tests of r²SCAN on 200 measured infrared and Raman lines of 41 crystals, half of the frequencies were within 1.6% and nine in ten within 7%, soft ones worst, but no intensity was compared with a measurement."}, "notes": ["By symmetry, the optical modes are 2A1 + 2B1, seen in Raman spectra alone; 4B2 + 6E, seen in both Raman and infrared spectra; and A2, seen in neither.", "Only a few kinds of bond are examined in naming a mode's motion, so it may also stretch others.", "The lines are at their harmonic, transverse frequencies. Stability away from Γ wasn't calculated. Intensities are areas, averaged over directions and for a mole of the formula as it's written. A relative one has the largest as 100, and is null where symmetry forbids the line. Brackets give the direction of the field that is absorbed. Only the main shares of the kinetic energy are given.", "The remaining notes are on the crystal's structure and ground state.", "r²SCAN puts Cu's and Ag's filled d levels too high, so such a compound's gap is typically 0.6 to 1.1 eV too narrow, and can close."], "structure": {"cell": {"a": 5.076, "c": 10.202}, "sites": [["Cu", "2a", 0, 0, 0], ["Be", "4d", 0, 0.5, 0.25], ["Ga", "2b", 0, 0, 0.5], ["S", "8i", 0.2495, 0.2495, 0.1363]], "relaxed_in": "r²SCAN", "starting_structure": "a calculated one, made by putting other elements into a structure from the Materials Project or the Crystallography Open Database and relaxing it with the learned potential PET-OMat"}, "values": {"infrared_active_lines": 10, "strongest_line_cm-1": 485, "its_intensity_km_per_mol": 1947, "total_intensity_km_per_mol": 3540, "highest_polar_longitudinal_frequency_cm-1": 609, "lines": [{"frequency_cm-1": 126, "symmetry": "B2 (∥ c)", "relative_intensity": 0, "raman_active": true, "kinetic_energy": "Cu 56%, Ga 32%"}, {"frequency_cm-1": 128, "symmetry": "E (⊥ c)", "relative_intensity": 0, "raman_active": true, "kinetic_energy": "Cu 64%, S 24%"}, {"frequency_cm-1": 173, "symmetry": "E (⊥ c)", "relative_intensity": 2, "raman_active": true, "kinetic_energy": "Ga 46%, S 42%"}, {"frequency_cm-1": 263, "symmetry": "B1", "relative_intensity": null, "raman_active": true, "kinetic_energy": "S 75%, Be 25%"}, {"frequency_cm-1": 263, "symmetry": "B2 (∥ c)", "relative_intensity": 9, "raman_active": true, "kinetic_energy": "S 52%, Ga 26%, Cu 20%", "motion": "stretches Cu–S"}, {"frequency_cm-1": 288, "symmetry": "E (⊥ c)", "relative_intensity": 1, "raman_active": true, "kinetic_energy": "S 84%", "motion": "stretches Cu–S"}, {"frequency_cm-1": 310, "symmetry": "A2", "relative_intensity": null, "raman_active": false, "kinetic_energy": "S 100%"}, {"frequency_cm-1": 328, "symmetry": "A1", "relative_intensity": null, "raman_active": true, "kinetic_energy": "S 100%", "motion": "stretches Cu–S"}, {"frequency_cm-1": 361, "symmetry": "E (⊥ c)", "relative_intensity": 13, "raman_active": true, "kinetic_energy": "S 79%, Ga 21%"}, {"frequency_cm-1": 366, "symmetry": "A1", "relative_intensity": null, "raman_active": true, "kinetic_energy": "S 100%"}, {"frequency_cm-1": 402, "symmetry": "B2 (∥ c)", "relative_intensity": 5, "raman_active": true, "kinetic_energy": "S 82%, Ga 16%"}, {"frequency_cm-1": 439, "symmetry": "B1", "relative_intensity": null, "raman_active": true, "kinetic_energy": "Be 75%, S 25%", "motion": "stretches Be–S"}, {"frequency_cm-1": 485, "symmetry": "E (⊥ c)", "relative_intensity": 100, "raman_active": true, "kinetic_energy": "Be 79%, S 20%", "motion": "stretches Be–S"}, {"frequency_cm-1": 512, "symmetry": "E (⊥ c)", "relative_intensity": 6, "raman_active": true, "kinetic_energy": "Be 94%", "motion": "stretches Be–S"}, {"frequency_cm-1": 558, "symmetry": "B2 (∥ c)", "relative_intensity": 45, "raman_active": true, "kinetic_energy": "Be 91%", "motion": "stretches Be–S"}]}, "ground_state": {"method": "r²SCAN", "program": "dft", "energy_above_hull_meV_per_atom": 27, "magnetic_order": "none"}, "notes_on_the_results": {"notes": ["The Born charges, as means over directions and each element's atoms, are 0.43 for Cu, 1.82 for Be, 2.67 for Ga and −1.69 for S. A line's dipole needn't follow from the mean Born charges, since their principal values run from −1.96 to −1.21 for S."]}, "run_times": {"this_property": ["r²SCAN DFPT Γ-point phonons, permittivity and Born charges with their ground state (8 atoms, 128 k-points, further k-points of its own for the field's response): 17 s on 16 vCPUs (AMD EPYC)."]}}